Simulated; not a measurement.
{"formula": "CeNb6Cl18", "space_group": "R-3", "property": "Bader charges", "method": {"name": "r²SCAN+U (U = 1 eV on Ce), with Bader's analysis of the density", "program": "our DFT code", "known_error": "In our tests on over 100 crystals, our DFT code's and VASP's mean charges of an element differed by 0.01 e in the median, and by about 0.3 e at most, in perchlorates, where our DFT code's match a calculation with all the electrons."}, "notes": ["Sites are numbered by element in the order of the structure's list, and are given only where an element's atoms differ by 0.05 e or more.", "A Bader charge is not an oxidation state: in a salt it's usually smaller, and in an alloy it also counts how the atoms share the space.", "Our own script averages the atoms' charges, and gives any maximum of the density on a bond between two like atoms of a non-metal or metalloid to those atoms.", "The remaining notes are on the crystal's structure and ground state.", "In our tests on UO₂, CeO₂ and CeF₃, the gap in r²SCAN+U was about 1 to 3 eV too narrow (against the measured gaps in Chen and Kaltsoyannis, J. Phys. Chem. C 126, 11426, 2022; Lukens et al., Chemical Science, 2023; and Itoh et al., Journal of Luminescence, 2009).", "r²SCAN+U can choose the wrong magnetic order, or give one to a crystal that really has none."], "caution": "The crystal's structure or ground state is in some doubt; see the notes after the results.", "structure": {"cell": {"a": 9.502, "c": 25.94}, "sites": [["Ce", "3a", 0, 0, 0], ["Nb", "18f", 0.0397, 0.1961, 0.5466], ["Cl", "18f", 0.024, 0.2495, 0.9381], ["Cl", "18f", 0.0457, 0.2272, 0.3922], ["Cl", "18f", 0.0617, 0.2579, 0.167]], "relaxed_in": "r²SCAN+U (U = 1 eV on Ce)", "starting_structure": "a guess, made by putting other elements into another crystal's structure, and relaxing or resizing it with learned potentials"}, "values": {"mean_charges_e": {"Ce": 2.11, "Nb": 1.46, "Cl": -0.6}, "charges_of_unlike_sites_e": {"Cl1": -0.68, "Cl2": -0.57, "Cl3": -0.57}, "mean_basin_volumes_Å3": {"Ce": 20.3, "Nb": 13.7, "Cl": 28.9}}, "ground_state": {"method": "r²SCAN+U", "program": "our DFT code", "energy_above_hull_meV_per_atom": 0, "magnetic_order": "ferrimagnetic", "kind_of_order_is_decided_in_this_method": false}, "notes_on_the_results": {"notes": ["The basins leave out 8% of the cell, where the density is under 0.001 electrons per bohr³.", "The remaining notes are on the crystal's structure and ground state.", "The magnetic order is undecided, since the lowest states are too close to rank with confidence."]}, "run_times": {"this_property": ["Our DFT code, r²SCAN+U single point with Bader charges (25 atoms, 4×4×4 k-mesh, spin-polarised): 6.5 min on 16 vCPUs (AMD EPYC)."]}}